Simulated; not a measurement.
{"formula": "C14H18N2O5Zn", "space_group": "C2/c", "property": "orbital make-up of the electronic states", "method": {"name": "r²SCAN+rVV10, with Löwdin's projections of the states", "program": "our DFT code", "known_error": "In our tests on 61 crystals, our DFT code and VASP agreed within 0.05 eV on a centre and 1 point on a share nine times in ten, but another choice of orbitals often changes a share by 10 to 60% of itself, and typically moves a centre by 0.1 eV, or by 0.3 for an early metal's d and 0.7 for a metal's p."}, "notes": ["Our DFT code projects the states on free atoms' orbitals, made orthogonal by Löwdin's method, and our own script averages over energy, so counts and shares are approximate.", "A shell's centre is the mean energy of the middle 80% of its filled states, over all its element's atoms, and its marks are the means around their 10% and 90% points. Its count includes its share of the bonds, so a formally empty shell has one too.", "In our tests against measurement (in arXiv:1505.05245 and arXiv:2007.11150), r²SCAN put the d states of Zn and Cd 1.6 to 3.2 eV too high.", "Energies are from the valence-band top, and states are counted down to −12 eV, or −17 for Zn 3d. A shell may have gaps between its marks, so its centre is a mean and needn't be a level. Weight in a distant band can pull a mark far out, and the centre too.", "The shares of the highest filled and the lowest empty state are means over any states that are degenerate with them. Those within 0.3 eV can differ, since a flatter band nearby can outweigh that state.", "The rest of the states lies in shells that aren't named, such as most elements' outer s, or in no orbital, as between the atoms. Most metals' empty p shells aren't projected on, so their neighbours' counts and shares take in part of that weight.", "The remaining notes are on the crystal's structure and ground state.", "The gap in r²SCAN+rVV10 is typically 20 to 30% too narrow, by our tests."], "caution": "Some of these results are doubtful; see the notes after them.", "structure": {"cell": {"a": 10.866, "b": 18.55, "c": 7.061, "beta": 117.09}, "sites": [["N", "8f", -0.0003, 0.1503, 0.0661], ["H", "8f", 0.0389, 0.3683, 0.5084], ["H", "8f", 0.0738, 0.2849, 0.8539], ["H", "8f", 0.0839, 0.0468, 0.1391], ["H", "8f", 0.0969, 0.0501, 0.4786], ["H", "8f", 0.1161, 0.2445, 0.4932], ["H", "8f", 0.1313, 0.2401, 0.1708], ["H", "8f", 0.2146, 0.1649, 0.5708], ["H", "8f", 0.2141, 0.1561, 0.2381], ["H", "8f", 0.2279, 0.4541, 0.5598], ["Zn", "4e", 0, 0.855, 0.25], ["C", "8f", 0.0031, 0.9241, 0.861], ["C", "8f", 0.0226, 0.4261, 0.5057], ["C", "8f", 0.1066, 0.4519, 0.0294], ["C", "8f", 0.1221, 0.1892, 0.4447], ["C", "8f", 0.1252, 0.1863, 0.2278], ["C", "8f", 0.1279, 0.4738, 0.5346], ["C", "8f", 0.2219, 0.4003, 0.0679], ["O", "4e", 0, 0.7462, 0.25], ["O", "8f", 0.1568, 0.0732, 0.8565], ["O", "8f", 0.1977, 0.3345, 0.0326]], "relaxed_in": "r²SCAN+rVV10", "starting_structure": "a measured one from the Crystallography Open Database"}, "values": {"filled_shells": {"N 2p": {"electrons_per_atom": 3.6, "centre_eV": -5.07, "lower_mark_eV": -10.7, "upper_mark_eV": -0.7}, "H 1s": {"electrons_per_atom": 0.7, "centre_eV": -6.07, "lower_mark_eV": -10.8, "upper_mark_eV": -2.9}, "Zn 3d": {"electrons_per_atom": 10.0, "centre_eV": -4.81, "lower_mark_eV": -6.1, "upper_mark_eV": -3.3}, "C 2p": {"electrons_per_atom": 2.8, "centre_eV": -5.49, "lower_mark_eV": -9.9, "upper_mark_eV": -2.0}, "O 2p": {"electrons_per_atom": 4.8, "centre_eV": -3.88, "lower_mark_eV": -8.0, "upper_mark_eV": -1.3}}, "shares_within_0.3_eV_of_the_valence_band_top_percent": {"N 2p": 41, "C 2p": 24, "O 2p": 11, "Zn 3d": 7, "H 1s": 6, "the rest": 11}, "shares_within_0.3_eV_of_the_conduction_band_bottom_percent": {"C 2p": 75, "O 2p": 21, "the rest": 4}, "shares_of_the_highest_filled_state_percent": {"N 2p": 40, "C 2p": 23, "O 2p": 13, "Zn 3d": 7, "H 1s": 6, "the rest": 11}, "shares_of_the_lowest_empty_state_percent": {"C 2p": 74, "O 2p": 22, "the rest": 4}}, "ground_state": {"method": "r²SCAN+rVV10", "program": "our DFT code", "energy_above_hull_meV_per_atom": 146, "magnetic_order": "none"}, "notes_on_the_results": {"notes": ["What a shell has below the lowest energy that is counted, as in the 2s bands of N, O and F, is left out, so its count can be short. That limit may run through a band here, so the marks and centres of N 2p and H 1s may depend on it."]}, "run_times": {"this_property": ["Our DFT code, r²SCAN+rVV10 single point with density of states (80 atoms, 4×4×4 k-mesh, 9×9×9 k-mesh for the density of states): 4.0 min on 16 vCPUs (AMD EPYC)."]}}